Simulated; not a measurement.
{"formula": "ScNi4Ga2", "space_group": "Fmmm", "property": "electric field gradients and quadrupole couplings", "method": {"name": "r²SCAN", "program": "our DFT code", "known_error": "In our tests on 74 crystals, 83 quadrupole couplings of various elements lay typically 10% from the measured ones, and within 25% four times in five, though small ones can be far off."}, "notes": ["The gradients are for atoms at rest. Vzz is the tensor's principal value of largest size. A coupling is the size of eQVzz/h, for the isotope's tabulated quadrupole moment Q (Stone, IAEA, INDC(NDS)-0833, 2021). A site's number counts its element's sites in the structure's order."], "caution": "Some of these results are doubtful; see the notes after them.", "values": {"sites": {"Sc": {"Vzz_1e21_V_per_m2": 2.53, "asymmetry": 0.56, "isotope": "45Sc", "quadrupole_coupling_size_MHz": 13.5, "highest_NQR_line_MHz": 2.79}, "Ni1": {"Vzz_1e21_V_per_m2": 1.59, "asymmetry": 0.97, "isotope": "61Ni", "quadrupole_coupling_size_MHz": 6.22, "highest_NQR_line_MHz": 3.56}, "Ni2": {"Vzz_1e21_V_per_m2": 2.83, "asymmetry": 0.8, "isotope": "61Ni", "quadrupole_coupling_size_MHz": 11.1, "highest_NQR_line_MHz": 6.11}, "Ga": {"Vzz_1e21_V_per_m2": -6.58, "asymmetry": 0.64, "Vzz_axis": "along b", "isotope": "69Ga", "quadrupole_coupling_size_MHz": 27.2, "highest_NQR_line_MHz": 14.5}}}, "structure": {"cell": {"a": 4.874, "b": 8.215, "c": 9.035}, "sites": [["Sc", "4a", 0, 0, 0], ["Ni", "8f", 0.25, 0.25, 0.25], ["Ni", "8h", 0, 0.3025, 0], ["Ga", "8i", 0, 0, 0.3154]], "relaxed_in": "r²SCAN", "starting_structure": "a calculated one from the Alexandria database"}, "ground_state": {"method": "r²SCAN", "program": "our DFT code", "energy_above_hull_meV_per_atom": 95, "magnetic_order": "none"}, "notes_on_the_results": {"notes": ["By Löwdin's projections, Ga's p orbital along the axis of Vzz holds 0.98 electrons, and the two across it 0.84 each on average. These counts move charge from anions to cations, so they compare only between sites with like neighbours, and to about 0.03 electron. In our tests an imbalance of under 0.2 electron followed the gradient poorly.", "The gradient at Ni1 and Ni2 is less sure than the known error says. In our repeats of gradients over 0.3 × 10²¹ V/m² that passed our other checks, our DFT code's and VASP's sizes differed by over a quarter at 17 of 48 sites of Ni and 12 of 44 of Ir, against 4% of all others.", "At Sc, Ni1 and Ni2, a coarser mesh of k-points may change the gradient by up to a quarter, or by 0.04 × 10²¹ V/m² where it is small.", "Where the asymmetry is near 1, Vzz's sign and axis say little."]}, "run_times": {"this_property": ["Our DFT code, r²SCAN single point with electric field gradients, 2 runs (7 atoms): 26 s (13×13×13 k-mesh) and 32 s (17×17×17 k-mesh) on 16 vCPUs (Intel Xeon).", "Our DFT code, r²SCAN single point (7 atoms, 1,024 k-points): 58 s on 4 vCPUs (Intel Xeon).", "Together these used 19 vCPU-minutes."]}}